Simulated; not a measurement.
{"formula": "In4SbS8", "space_group": "Cm", "property": "plasma frequency and Fermi velocity", "method": {"name": "r²SCAN+rVV10", "program": "The DFT code and BoltzTraP2 26.3.1", "known_error": "In our tests on 28 metals, its plasma frequencies missed the measured ones by 13% in the median and were mostly too high, most of all in the magnets Fe and FeSn, at 1.7 and 2.6 times the measured."}, "notes": ["BoltzTraP2 interpolated the bands from 481 irreducible k-points. The sums over the Fermi surface are at 300 K, without spin–orbit coupling. The plasma frequency is Drude's, unscreened. All electrons are taken to have one mean free path λ, which isn't calculated. Correlations that make electrons heavier are left out.", "These are the figures of the magnetic order that is given, and can change much with that order."], "caution": "Some of these results are doubtful; see the notes after them.", "values": {"plasma_frequency_eV": 0.25, "rms_fermi_velocity_1e5_m_per_s": 1.44, "resistivity_times_mean_free_path_1e-16_ohm_m2": null, "lowest_plasma_frequency_eV": 0.15, "highest_plasma_frequency_eV": 0.31, "resistivity_times_mean_free_path_along_best_axis_1e-16_ohm_m2": 874, "resistivity_times_mean_free_path_along_worst_axis_1e-16_ohm_m2": null, "spin_polarisation_of_current_percent": -56}, "structure": {"cell": {"a": 17.961, "b": 3.887, "c": 13.76, "beta": 137.19}, "sites": [["In", "2a", 0, 0, 0], ["In", "2a", 0.0281, 0, 0.4956], ["In", "2a", 0.4433, 0, 0.1908], ["In", "2a", 0.6186, 0, 0.8568], ["Sb", "2a", 0.7855, 0, 0.5689], ["S", "2a", 0.1325, 0, 0.9907], ["S", "2a", 0.1286, 0, 0.7402], ["S", "2a", 0.1226, 0, 0.4234], ["S", "2a", 0.4016, 0, 0.6117], ["S", "2a", 0.4089, 0, 0.3425], ["S", "2a", 0.5714, 0, 0.1635], ["S", "2a", 0.8352, 0, 0.0307], ["S", "2a", 0.8077, 0, 0.7617]], "relaxed_in": "r²SCAN+rVV10", "starting_structure": "a calculated one from the Alexandria database"}, "ground_state": {"method": "r²SCAN+rVV10", "program": "dft", "energy_above_hull_meV_per_atom": 117, "magnetic_order": "ferromagnetic", "kind_of_order_is_decided_in_this_method": false}, "notes_on_the_results": {"notes": ["The plasma frequency is 0.31 eV along b, 0.25 at 19° from a and 0.15 at 19° from the normal to the ab plane, with a root mean square of 0.25.", "The resistivity times λ is 874 × 10⁻¹⁶ Ω m² along b, 1400 at 20° from a and 3100 at 20° from the normal to the ab plane, with a harmonic mean of 1400. A product of over 999 isn't given as a value, since it is only rough, and the k-mesh's noise can make it far too low.", "The mean plasma frequency is 0.11 eV for the majority spin and 0.22 eV for the minority spin, which add in squares. In these sums the two spins have 0.02 and 0.01 states per eV and atom, with root-mean-square velocities of 0.83 and 2.17 × 10⁵ m/s. With one relaxation time, the current's spin polarisation is 56%, in favour of the minority spin.", "A plasma frequency under 0.2 eV may be mostly the k-mesh's noise.", "In this method it has few carriers, whose number rests on a slight overlap of the bands, so these figures are only rough.", "The remaining notes are on the crystal's structure and ground state.", "The crystal's relaxation moved far from the starting structure.", "The magnetic order is undecided, since the lowest states are too close to rank with confidence. DFT often gives a metal weak moments that the real one lacks, so this one's may not be real.", "The ground state's bands, in r²SCAN+rVV10, touch or overlap only slightly, and that functional can close a real gap."]}, "run_times": {"this_property": ["r²SCAN+rVV10 single point with band energies, 5 runs (13 atoms, 320 k-points, spin-polarised): from 64 s (bands at 69 k-points) to 1.8 min (bands at 481 k-points) on 16 vCPUs (AMD EPYC), summing to 6.6 min.", "BoltzTraP2, band interpolation and Boltzmann transport, 3 runs (13 atoms, 4 bands): from 2 s (69 irreducible k-points) to 2 s (481 irreducible k-points) on 4 vCPUs (Intel Xeon), summing to 6 s.", "Together these used 1.8 vCPU-hours."]}}